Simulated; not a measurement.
{"formula": "LaPdSbO6", "space_group": "P312", "property": "point defect", "of": {"defect": "Zr on La's site"}, "method": {"name": "r²SCAN supercell at one k-point, searched from several starting structures in PBEsol, relaxed in VASP, given its energies by single points in our DFT code, corrected for its size, and set against HSE06's band edges", "program": "VASP 6.6.1 for the supercells' structures, with our DFT code for their energies, our DFT code for the band edges and the permittivity, and pydefect 0.10.1 for the correction", "known_error": "Twenty donors' levels were 0.15 eV from measured ones on average, but the seven deeper than 0.1 eV were 0.4 off and the worst 1.4; formation energies were 0.5 eV off for Schottky and Frenkel pairs, nearly all in halides, and a like calculation of neutral oxygen vacancies was 0.8 eV off. All those tests but the oxygen vacancies' had VASP's energies for the supercells, and not our DFT code's. The cells weren't relaxed again in our DFT code, which would usually change the energies only slightly. A capture's relaxation and emission peak are more sensitive to that."}, "notes": ["Charges from +1 to −3 were calculated, in a supercell of 72 atoms whose images lie 10.5 Å apart. There, at one mean-value k-point, away from Γ, VASP relaxed 22 defect structures with PBEsol, and then, with r²SCAN, the best at each charge that the defect held. A relaxation stops, often at its first step in the second functional, once it is predicted to gain under 4 meV more in the first or 8 meV in the second, and that gain is counted. One that runs out of steps may have up to 50 meV left. The size correction (after Kumagai and Oba) uses a static permittivity of 12.9 to 15.3 by axis.", "Each charge's spin was chosen at a k-point that splits degenerate levels, and in PBEsol unless another came close there, so a higher one may be the true one. Only the nearest neighbours are listed, so longer bonds may be left out. In such a compound of Pd, HSE06's gap may be too wide as well as too narrow, and the levels' depths err with it. The edges' error also passes into the formation energies of charged states, and of those with a shallow or localised carrier.", "The remaining notes are on the crystal's structure and ground state.", "In our tests on compounds of Rh, Ir, Pd, Pt or Au with oxygen or a halogen, the gap in r²SCAN was typically 30 to 50% narrower than HSE06's, which may itself be too wide."], "caution": "Some of these results are doubtful; see the notes after them.", "structure": {"cell": {"a": 5.232, "c": 5.237}, "sites": [["La", "1a", 0, 0, 0], ["Pd", "1d", "1/3", "2/3", 0.5], ["Sb", "1f", "2/3", "1/3", 0.5], ["O", "6l", 0.3673, 0.0014, 0.7107]], "relaxed_in": "r²SCAN", "starting_structure": "a calculated one, made by putting other elements into a structure from the Materials Project or the Crystallography Open Database and relaxing it with the learned potential PET-OMat"}, "values": {"host_band_gap_eV": 3.55, "stable_charges": [1, 0], "further_charges_may_be_stable": true, "transition_levels": [{"charges": "+1/0", "above_valence_band_eV": 2.48, "below_conduction_band_eV": 1.07}], "formation_energy_with_fermi_level_at_valence_band_top_eV": {"+1": -0.15, "0": 2.33}, "formation_energy_with_fermi_level_in_mid_gap_eV": 1.62, "growth_for_these_energies": {"chemical_potentials_from_elements_at_0_K_eV": {"Zr": -10.2, "La": -9.37}, "in_equilibrium_with": ["solid LaSbO₄ from the Materials Project", "solid PdO from the Materials Project", "solid ZrO₂ from the Materials Project", "solid LaSb₃O₉ from the Materials Project"]}, "unpaired_electrons": {"+1": 0, "0": 1}, "capture_of_a_carrier": {"charge_before": 0, "captures": "hole", "zero_phonon_line_eV": 2.48, "relaxation_energy_eV": 1.03, "mean_phonon_energy_meV": 46, "huang_rhys_factor": 22.1, "classical_barrier_to_nonradiative_capture_eV": 0.52, "emission_peak_if_radiative_eV": 1.46, "emission_width_at_300_K_eV": 0.61}}, "ground_state": {"method": "r²SCAN", "program": "our DFT code", "energy_above_hull_meV_per_atom": 0, "magnetic_order": "none"}, "notes_on_the_results": {"notes": ["Aligned by the mean electrostatic potential, HSE06's valence-band top lies 0.92 eV below r²SCAN's, and its conduction-band bottom 0.44 eV above r²SCAN's, whose gap is 2.19 eV with the supercell's settings. These values leave out spin–orbit coupling, which narrows the ground state's gap by 0.05 eV. Unless it is said below, a deep level stays put while those edges move, so its depth changes by that edge's shift.", "The formation energies and levels are from single points in our DFT code with r²SCAN, at the same k-point, on the structures that VASP relaxed: the perfect cell's and the defect's at charges of +1, 0, −1, −2 and −3. The elements' energies are our DFT code's too, as the chemical potentials are. The structures, the spins, the orbitals that decide which states count and the relaxation that follows a capture are VASP's. So are r²SCAN's own gap and band edges above, and the energy by which the perfect crystal traps a carrier, which therefore compares only roughly with the energies here.", "At a charge of +1, it has 6 O at 2.21 to 2.26 Å, where La had 6 O at 2.44 Å. At a charge of 0, with one unpaired electron and 63% of the atoms' spin on one Pd, it has 6 O at 2.00 to 2.37 Å, where La had 6 O at 2.44 Å. At a charge of −1, with two unpaired electrons and 63% of the atoms' spin on two Pd, it has 6 O at 2.04 to 2.35 Å, where La had 6 O at 2.44 Å. At a charge of −2, with one unpaired electron and 65% of the atoms' spin on three Pd, it has 6 O at 2.05 to 2.36 Å, where La had 6 O at 2.44 Å. At a charge of −3, with four unpaired electrons and 63% of the atoms' spin on four Pd, it has 6 O at 2.07 to 2.38 Å, where La had 6 O at 2.44 Å.", "By these energies the crystal can't form from O₂ at 1000 K and 1 bar (−1.10 eV for O), so the growth that needs the least of that gas is taken, whether or not it is the best.", "At a charge of 0 the defect can capture a hole from the valence-band top, which frees 2.48 eV. The atoms then move, by 2.9 amu^½ Å in mass-weighted distance, and give 1.03 eV to phonons, so the emission peaks at 1.46 eV. Of that relaxation, 0.14 eV is the correction for the cell's size, mostly for the ions' polarisation beyond it. The motion and its forces are only those within the cell. By the forces that set off that motion, the phonons' mean energy is 46 meV, and so the Huang–Rhys factor is 22. That makes the band 0.51 eV wide at half its height in the cold, and 0.61 eV at 300 K. The two states' parabolas cross 0.52 eV up, which is the classical barrier to capture without light. Any error in HSE06's gap passes into these energies. Stiff modes rule the phonons' mean energy, so the Huang–Rhys factor is a lower bound. This isn't the light of a transition within Zr's own d or f shells, which wasn't calculated. The hole is taken from its band's edge, though by this method it first traps itself in this crystal, by 0.40 eV, which would lower the zero-phonon line by as much. In our tests in GaN, this method's emission peaks were 0.15 to 0.9 eV too low.", "Where Zr has a partly filled d or f shell, its levels are less sure, since r²SCAN misplaces such a shell. The spin isn't settled, since with three unpaired electrons the charge of −2 lies only about 0.01 eV higher than with one.", "At a charge of −1, but for the move of the conduction-band bottom to HSE06's, electrons are bound hardly more deeply than in the perfect crystal, if at all, and may lie on the host. So that charge isn't counted. Whether a charge more negative than 0 is stable isn't known, since that turns on an energy that this method can't give.", "These numbers aren't settled, and are only for information. With the Fermi level at the valence-band top, the formation energy came out at 4.94 eV at a charge of −1, 7.73 eV at −2 and 10.66 eV at −3. Counted from the valence-band top, the runs put the level (0/−1) at 2.61 eV, the level (−1/−2) at 2.79 eV and the level (−2/−3) at 2.94 eV.", "With the Fermi level less than 0.15 eV above the valence-band top its energy is below zero, so it would form until it had pushed the Fermi level back."]}, "run_times": {"this_property": ["Our DFT code, r²SCAN single point, 7 runs: from 6 s (9 atoms, 81 k-points) to 1.7 min (72 atoms, 1 k-point, spin-polarised, charged cell) on 4 vCPUs, summing to 7.0 min.", "Our DFT code, HSE06 single point with band energies (9 atoms, 81 k-points, bands at 7 k-points): 1.8 min on 16 vCPUs (AMD EPYC).", "Our DFT code, r²SCAN single point with band energies (9 atoms, 6×6×6 k-mesh, bands at 4 k-points): 10 s on 4 vCPUs (AMD EPYC).", "Our DFT code, r²SCAN DFPT Γ-point phonons, permittivity and Born charges with their ground state (9 atoms, 5×5×5 k-mesh, further k-points of its own for the field's response): 99 s on 4 vCPUs (Intel Xeon Platinum 8259CL).", "pydefect, finite-size charge corrections, 27 runs: 2 to 4 s each on 4 vCPUs, summing to 58 s.", "Its runs, timed or not, include those on the perfect crystal, and any on an element, but not those behind its hull of competing phases."]}}